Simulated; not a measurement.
{"formula": "LuIr", "space_group": "Pm-3m", "property": "relaxed structure and ground state", "method": {"name": "AM05", "program": "VASP 6.6.1", "in_general": "The crystal is relaxed with density functional theory in VASP, a plane-wave PAW code, using AM05, a GGA functional, with spin. DFT starts from a learned potential's guess (PET-MAD or PET-OMat) where that lies near the starting structure, and from the starting structure too where the guess goes far. A few collinear magnetic orders are tried wherever a moment survives, and the relaxation keeps the starting symmetry unless such an order lowers it. All this is at 0 K, for perfectly ordered crystals, without zero-point energy, spin–orbit coupling, a Hubbard U or long-range dispersion forces. VASP gives the energies, forces and stresses, and our own optimiser moves the atoms and the cell, with the stress corrected for the finite cutoff."}, "values": {"volume_Å3_per_atom": 18.17, "density_g_per_cm3": 16.78, "formation_energy_eV_per_atom": -0.819, "band_gap_eV": 0.0, "magnetic_order": "none"}, "structure": {"cell": {"a": 3.312}, "sites": [["Lu", "1a", 0, 0, 0], ["Ir", "1b", 0.5, 0.5, 0.5]], "relaxed_in": "AM05", "starting_structure": "a measured one from the Crystallography Open Database", "before_relaxation": {"space_group": "Pm-3m", "cell": {"a": 3.332}, "sites": [["Lu", "1a", 0, 0, 0], ["Ir", "1b", 0.5, 0.5, 0.5]]}}, "measured": ["Measured at an unlisted temperature: a = 3.332 Å (Dwight et al., Acta Crystallographica 18, 835, 1965; COD 2310895). The relaxed volume is 1.8% smaller."], "notes_on_the_results": {"notes": ["Relaxed LuIr: space group Pm-3m, 2 atoms in the primitive cell, 18.17 Å³ per atom, 16.78 g/cm³", "Neighbours: Lu has 8 Ir at 2.87 Å and 6 Lu at 3.31 Å. Ir has 8 Lu at 2.87 Å and 6 Ir at 3.31 Å.", "Formation energy: −0.819 eV per atom, from hcp Lu (space group P6_3/mmc) and fcc Ir (space group Fm-3m).", "Magnetism: no moments. No lower state came from starting with parallel spins.", "Band gap (AM05): none, so it is a metal. The density of states at the Fermi level, averaged over about 0.1 eV, is 0.34 per eV per atom."]}, "run_times": {"this_calculation": ["VASP, AM05 single point, 3 runs (2 atoms, light settings): from 10 s (1,024 k-points) to 23 s (1,024 k-points, spin-polarised) on 16 vCPUs, summing to 50 s.", "The learned potential PET-OMat, finite-difference Hessian to precondition DFT's relaxation, 2 runs (2 atoms): 9 s each on 4 vCPUs (AMD EPYC).", "VASP, AM05 relaxation, 2 runs (2 atoms, 3 steps): 26 s (1,372 k-points) and 31 s (3,456 k-points) on 16 vCPUs (Intel Xeon).", "VASP, AM05 single point with band energies (2 atoms, 1,372 k-points, bands at 118 k-points): 13 s on 16 vCPUs (Intel Xeon).", "Together these used 33 vCPU-minutes."]}}